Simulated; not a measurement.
{"formula": "Rb2As2Se3S", "space_group": "P1", "property": "effective masses", "method": {"name": "r²SCAN+rVV10 without spin–orbit coupling or phonons, as the bare bands' conductivity masses, averaged over each edge's carriers at 300 K", "program": "The DFT code and BoltzTraP2 26.3.1", "known_error": "In our tests against HSE06 with spin–orbit coupling, r²SCAN's mean masses were 8% off for the electrons of 12 semiconductors and 13% off for the holes of nine, which were mostly too light."}, "notes": ["A carrier's mass is the harmonic mean over directions.", "The distance to the next band is the least at one k-point, among the states within 0.1 eV of the edge.", "Coordinates of k are in the reciprocal axes of the conventional cell.", "The remaining notes are on the crystal's structure and ground state.", "The gap in r²SCAN+rVV10 is typically 20 to 30% too narrow, by our tests."], "caution": "The crystal's structure or ground state is in some doubt; see the notes after the results.", "structure": {"cell": {"a": 6.496, "b": 6.798, "c": 6.767, "alpha": 113.93, "beta": 101.28, "gamma": 99.97}, "sites": [["Rb", "1a", 0, 0, 0], ["Rb", "1a", 0.4006, 0.4018, 0.7385], ["As", "1a", 0.6512, -0.0623, 0.4577], ["As", "1a", 0.8031, 0.4357, 0.351], ["Se", "1a", 0.4551, 0.5306, 0.3003], ["Se", "1a", 0.5216, -0.014, 0.1338], ["Se", "1a", 0.9984, 0.8665, 0.4499], ["S", "1a", 0.8956, 0.4554, 0.6857]], "relaxed_in": "r²SCAN+rVV10", "starting_structure": "a calculated one from the Open Quantum Materials Database"}, "values": {"electron_mass_mₑ": 0.94, "electron_masses_by_direction_mₑ": {"at 12° from a": 0.38, "at 14° from [01−1]": 2.8, "at 23° from the normal to the ac plane": 4.9}, "electron_density_of_states_mass_mₑ": 2.1, "effective_density_of_conduction_states_at_300_K_per_cm3": 7.5e+19, "conduction_bottom_at": "zone-boundary point k = (0.5, 0.5, −0.5)", "distance_to_the_next_conduction_band_eV": 0.44, "hole_mass_mₑ": 2.9, "hole_masses_by_direction_mₑ": {"at 11° from b": 1.6, "at 11° from the normal to the bc plane": 2.8, "at 16° from the normal to the ab plane": 14}, "hole_density_of_states_mass_mₑ": 6.0, "effective_density_of_valence_states_at_300_K_per_cm3": 3.7e+20, "valence_top_at": "near k = (0.1, −0.15, 0.06)", "distance_to_the_next_valence_band_eV": 0.22}, "ground_state": {"method": "r²SCAN+rVV10", "program": "dft", "energy_above_hull_meV_per_atom": 29, "magnetic_order": "none"}, "notes_on_the_results": {"notes": ["The remaining notes are on the crystal's structure and ground state.", "The crystal's relaxation moved far from the starting structure."]}, "run_times": {"this_property": ["r²SCAN+rVV10 single point with band energies, 5 runs (8 atoms, 48 k-points): from 13 s (bands at 301 k-points) to 36 s (bands at 320 k-points) on 16 vCPUs, summing to 1.9 min.", "r²SCAN+rVV10 single point with band energies (8 atoms, 48 k-points, bands at 2 k-points): 17 s on 4 vCPUs (Intel Xeon).", "BoltzTraP2, band interpolation and Boltzmann transport (8 atoms, 4 bands, 632 irreducible k-points): 6 s on 4 vCPUs (AMD EPYC).", "Together these used 32 vCPU-minutes."]}}